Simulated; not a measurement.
{"formula": "C4H10N4S2", "space_group": "P2_1/c", "property": "effective masses", "method": {"name": "r²SCAN+rVV10 without spin–orbit coupling or phonons, as the bare bands' conductivity masses, averaged over each edge's carriers at 300 K", "program": "The DFT code and BoltzTraP2 26.3.1"}, "notes": ["A carrier's mass is the harmonic mean over directions.", "The distance to the next band is the least at one k-point, among the states within 0.1 eV of the edge.", "Coordinates of k are in the reciprocal axes of the conventional cell.", "The remaining notes are on the crystal's structure and ground state.", "In a crystal of molecules, the gap in r²SCAN+rVV10 was typically 35 to 45% narrower than by G₀W₀ in our tests."], "caution": "Some of these results are doubtful; see the notes after them.", "structure": {"cell": {"a": 6.994, "b": 7.68, "c": 16.025, "beta": 102.2}, "sites": [["C", "4e", 0.0393, 0.0911, 0.0108], ["C", "4e", 0.0644, 0.5866, 0.1574], ["C", "4e", 0.4294, 0.0511, 0.4664], ["C", "4e", 0.4497, 0.5234, 0.3619], ["H", "4e", 0.0527, 0.688, 0.5283], ["H", "4e", 0.0903, 0.2574, 0.1157], ["H", "4e", 0.0991, 0.621, 0.3869], ["H", "4e", 0.1335, 0.0459, 0.1411], ["H", "4e", 0.1883, 0.1026, 1.0005], ["H", "4e", 0.2792, 0.0358, 0.4746], ["H", "4e", 0.3468, 0.057, 0.3348], ["H", "4e", 0.3995, 0.6452, 0.8749], ["H", "4e", 0.4185, 0.0044, 0.6297], ["H", "4e", 0.4667, 0.1893, 0.4691], ["N", "4e", 0.0416, 0.13, 0.1013], ["N", "4e", 0.1501, 0.0161, 0.6243], ["N", "4e", 0.3593, 0.6272, 0.392], ["N", "4e", 0.4399, 0.5142, 0.8806], ["S", "4e", 0.0553, 0.2305, 0.2998], ["S", "4e", 0.4224, 0.6184, 0.6779]], "relaxed_in": "r²SCAN+rVV10", "starting_structure": "a measured one from the Crystallography Open Database"}, "values": {"electron_mass_mₑ": 2.5, "electron_masses_by_direction_mₑ": {"along b": 1.9, "at 22° from [10−1]": 2.4, "at 22° from [101]": 4.2}, "electron_density_of_states_mass_mₑ": 4.6, "effective_density_of_conduction_states_at_300_K_per_cm3": 2.5e+20, "conduction_bottom_at": "near k = (0, 0.29, 0)", "distance_to_the_next_conduction_band_eV": 0.0, "hole_mass_mₑ": 17, "hole_masses_by_direction_mₑ": {"along b": 14, "at 18° from c": 18, "at 18° from the normal to the bc plane": 20}, "hole_density_of_states_mass_mₑ": 16, "effective_density_of_valence_states_at_300_K_per_cm3": 1.6e+21, "valence_top_at": "zone-boundary point k = (0.5, 0, 0)", "distance_to_the_next_valence_band_eV": 0.0}, "ground_state": {"method": "r²SCAN+rVV10", "program": "dft", "energy_above_hull_meV_per_atom": 115, "magnetic_order": "none"}, "notes_on_the_results": {"notes": ["HSE06 puts the valence top at Γ, so the holes' masses may differ from these."], "on_the_method": {"known_error": "We have no test on crystals of molecules or on bands as narrow as its holes', whose masses depend strongly on the functional, and whose real carriers often hop as small polarons."}}, "run_times": {"this_property": ["r²SCAN+rVV10 single point with band energies, 7 runs (80 atoms, 12 k-points): from 18 s (bands at 1 k-point) to 4.9 min (bands at 320 k-points) on 16 vCPUs (Intel Xeon), summing to 14 min.", "BoltzTraP2, band interpolation and Boltzmann transport (80 atoms, 24 bands, 552 irreducible k-points): 22 s on 4 vCPUs (AMD EPYC).", "Together these used 3.8 vCPU-hours."]}}